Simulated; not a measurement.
{"formula": "BaFeNpO5", "space_group": "C2/c", "property": "Mössbauer parameters", "of": {"nucleus": "237Np"}, "method": {"name": "r²SCAN", "program": "dft", "known_error": "In our tests its isomer shifts missed 6 measured ones by 6 mm/s on average, of a range of 92."}, "notes": ["The parameters are for atoms at rest. They are calculated with harder PAW data than usual. Velocities are for the γ ray of 59.54 keV. They are calculated without the U, on the structure and in the magnetic order that r²SCAN+U gave. The coupling is eQVzz, for the ground level's tabulated quadrupole moment Q of +3886 mb (Stone, IAEA, INDC(NDS)-0833, 2021).", "The isomer shift is against NpAl₂, from the density at the nucleus by a straight line that is fitted to the measured shifts of 6 sites. So few sites, of which only one is in a metal, make the known error itself unsure. The one of Np(VI) was missed by 16 mm/s when it was left out of the fit. We haven't compared this nucleus's calculated couplings with measured ones.", "Spin–orbit coupling is left out, which can move the gradients at and beside Np. In our tests it moved some heavy elements' by next to nothing, and Bi's in Bi₂Se₃ by over half.", "The gradients are those of the magnetic state, whose order, uneven filling of the orbitals or slight distortion can give a site a gradient or an asymmetry that the structure's symmetry forbids.", "The line was fitted to shifts from −57 to +35 mm/s, so one outside that range may be further off.", "The remaining notes are on the crystal's structure and ground state.", "The ground state's moments on neptunium are the spins alone, without the orbital moments that spin–orbit coupling brings. The real moments on neptunium, and their order, may be quite different, or they may vanish.", "In our tests on oxides, the gap in r²SCAN with a U missed measured ones by 0.5 eV on average, and was about as often too wide as too narrow.", "r²SCAN+U can choose the wrong magnetic order, or give one to a crystal that really has none."], "caution": "The crystal's structure or ground state is in some doubt; see the notes after the results.", "values": {"sites": {"Np": {"isomer_shift_mm_per_s": -58, "quadrupole_coupling_mm_per_s": null}}}, "structure": {"cell": {"a": 6.916, "b": 9.982, "c": 8, "beta": 111.1}, "sites": [["Ba", "4e", 0, 0.329, 0.25], ["Fe", "4e", 0, 0.6843, 0.25], ["Np", "4a", 0, 0, 0], ["O", "4e", 0, 0.0658, 0.25], ["O", "8f", 0.0801, 0.1932, 0.5897], ["O", "8f", 0.1946, 0.4479, 0.9171]], "relaxed_in": "r²SCAN+U (U = 2.5 eV on Fe and 1 eV on Np)", "starting_structure": "a calculated one from the Alexandria database"}, "ground_state": {"method": "r²SCAN+U", "program": "dft", "energy_above_hull_meV_per_atom": 127, "magnetic_order": "ferromagnetic"}, "notes_on_the_results": {"notes": ["At Np the calculation gives a quadrupole coupling eQVzz of −34.01 mm/s, from Vzz = −17.4 at 64° to its shortest bond (to O) and η = 0.27, with Vzz in 10²¹ V/m².", "No quadrupole coupling is given as a value, since the f shell may be partly filled, and this calculation can't be relied on for which of its orbitals are filled.", "No hyperfine field is given, since at Np it usually comes mostly from the 5f electrons' orbital moment, which needs spin–orbit coupling.", "The remaining notes are on the crystal's structure and ground state.", "The electrons with a U may settle in several states, and this is the lowest that a search found in this cell."]}, "run_times": {"this_property": ["r²SCAN single point (16 atoms, 45 k-points, spin-polarised): 66 s on 4 vCPUs (Intel Xeon).", "r²SCAN single point (16 atoms, 180 k-points, spin-polarised): 38 s on 16 vCPUs (Intel Xeon).", "r²SCAN single point with electric field gradients (16 atoms, 180 k-points, spin-polarised, 800 eV cutoff): 66 s on 16 vCPUs (Intel Xeon).", "Together these used 32 vCPU-minutes."]}}